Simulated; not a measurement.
{"formula": "Co3Ga2Al", "space_group": "P4/mmm", "property": "optical response and colour of a metal", "method": {"name": "r²SCAN", "program": "dft", "known_error": "In our tests on 21 metals, its reflectance near 633 nm missed the measured one by 4 percentage points in the median, but by 19 to 28 in copper, TiN and AuAl₂, and in an earlier test by 38 in VN."}, "notes": ["The spectrum is that of independent particles, without local fields or spin–orbit coupling. The free electrons' damping isn't calculated, but taken as 0.1 eV. The transitions between bands are smeared by 0.1 eV, and their lifetimes, which would smooth peaks and dips, are left out.", "A reflectance is a flat surface's at normal incidence, and the colour is that of its mirror reflection in daylight. They and ε are means over polarisations. The film is free-standing and has that mean ε, and the sunlight is AM1.5G. The sphere is far smaller than the wavelength, and a value for a range is a mean over photon energy.", "These are the figures of the magnetic order that is given, and can change much with that order. The plasma energy and colour can be far off if the moments are false.", "The lowest plasmon is taken as the first energy at which ε₁ rises through zero with an ε₂ under 2, or under 5 if that zero is sharp. The strongest peak of energy loss can lie far higher. Over 8 eV ε₁ often grazes zero, so the plasmon can be many eV wide, and another zero could have counted. Its energy hasn't been tested against measurement.", "The remaining notes are on the crystal's structure and ground state.", "r²SCAN can give a metal moments that are too large, or that the real one lacks, and can choose the wrong order."], "values": {"unscreened_plasma_energy_of_free_electrons_eV": 4.35, "least_unscreened_plasma_energy_over_polarisations_eV": 3.02, "polarisation_of_plasmon_and_onset": "across c", "lowest_plasmon_eV": 18.81, "interband_onset_eV": null, "reflectance_percent": {"450 nm": 43, "550 nm": 46, "633 nm": 49, "650 nm": 49}, "permittivity_at_633_nm": {"ε1": 1.7, "ε2": 16}, "interband_ε2": {"0.5 eV": 23, "0.75 eV": 20, "1 eV": 20, "1.25 eV": 21, "1.5 eV": 18, "2 eV": 16, "3 eV": 8.4, "5 eV": 9.8}, "colour_CIELAB": {"L*": 74, "a*": 1, "b*": 5, "C*": 5}, "sunlight_absorbed_by_an_opaque_piece_percent": 48, "daylight_through_a_10_nm_film_percent": 31, "width_of_hyperbolic_range_eV": 0.0, "absorption_of_a_small_sphere_in_water_um2_per_um3": {"400 to 700 nm": 19, "700 to 1350 nm": 6.8}, "mean_interband_ε2_from_800_to_2500_nm": 21}, "structure": {"cell": {"a": 2.872, "c": 8.395}, "sites": [["Co", "1a", 0, 0, 0], ["Co", "2g", 0, 0, 0.3332], ["Ga", "2h", 0.5, 0.5, 0.168], ["Al", "1d", 0.5, 0.5, 0.5]], "relaxed_in": "r²SCAN", "starting_structure": "a calculated one from the Open Quantum Materials Database"}, "ground_state": {"method": "r²SCAN", "program": "dft", "energy_above_hull_meV_per_atom": 0, "magnetic_order": "antiferromagnetic"}, "notes_on_the_results": {"notes": ["The DFT code found the electrons' ground state again for the spectrum, with its own PAW datasets, at the structure that an earlier build had relaxed. The spectrum's ε₁ includes, at each photon energy, the part from the empty bands above those that are summed, and from the atoms' cores where their datasets allow that.", "The free electrons' plasma energy is 4.35 eV (4.9 across c and 3.0 along c). The plasmon is given for light polarised across c, where the crystal conducts best. That polarisation's ε₁ first rises through zero at 1.47 eV, but with an ε₂ of 17 that is too damped to count as a plasmon. The lowest zero that is sharp, or has little loss, is the plasmon at 18.81 eV.", "Up to 8 eV, the mean ε₂ of the transitions between bands has local peaks of 13 at 5.2 eV and 15 at 6.4 eV. For light polarised across c, the ε₂ of the transitions between bands is already over 1 at 0.3 eV, the lowest energy that is looked at, so no onset is given. A clear window, in which it stays under 1 just above the plasmon, is looked for only where the plasmon lies under 5 eV.", "Between 0.5 and 5 eV, a small sphere of it in water absorbs with its most prominent peak at 3.12 eV, where its cross-section for each volume is 31 μm² per μm³ and ε is 1.7 + 6.8i for the polarisation that absorbs most. The sphere's plasmon needs ε₁ near −3.5 and a small ε₂.", "From 0.68 eV to 1.47 eV, ε₁ is negative for one polarisation and positive for another, and that is the widest of several such stretches. But to count as hyperbolic it has to be larger in size than ε₂ in both, and no such range is 0.05 eV wide. Within that stretch it comes nearest at 0.98 eV, where ε is −6.5 + 21i across c and 7.7 + 26i along c."]}, "run_times": {"this_property": ["r²SCAN single point with independent-particle optics (12 atoms, 576 k-points, 79 empty bands, k·p interpolation between 288 of the k-points, spin-polarised): 2.8 min on 16 vCPUs (Intel Xeon)."]}}